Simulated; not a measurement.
{"step": "CCHCH2CHCCHCO* → CCHCH2CHCCHC* + O*", "face": "Pt(111)", "about": "Part of a network of reactions for the thermal atomic layer deposition of Pt on itself. The slab was cut from the crystal at rev-vdW-DF2's lattice (a = 3.954 Å), and is 6.8 Å thick, with its lowest 50% of atoms held. In rev-vdW-DF2's tests of this slab with Cl, CO and an adatom, a finer k-mesh than the energies' moved an energy of adsorption by up to 0.02 eV (1.5%), a wider cell (where the site was the same) by 0.03 eV (1.7%), and more held layers by 0.04 eV (2.7%), where the percentages are of those energies' mean size.", "method": "Plane-wave PAW DFT in our DFT code. rev-vdW-DF2 made the structures and vibrations, from starts that learned potentials proposed, and r²SCAN+rVV10, optB88-vdW and RPBE are single points on those structures. optB88-vdW is close kin to rev-vdW-DF2, so their agreement shows little, and RPBE has no dispersion, so it binds large fragments too weakly. A star marks what is adsorbed. Each fragment is alone in its cell on a clean face, where a film that grows is crowded and rough. Energies are electronic, with no zero-point energy unless they say so. The slab is Pt76, with its lowest 38 atoms held, in a cell of 1.29 nm² by 25 Å, with a dipole correction. Its k-mesh is 2×2 shifted for structures and 3×3 shifted for energies, which are extrapolated from a Gaussian smearing of 0.2 eV. Each energy had a search for lower electronic states. rev-vdW-DF2's also tested for a magnet, and the other methods have spin only where it found one. Wavenumbers are with the slab held still, so by the reduced mass the stretch of a bond to one of its atoms is too low, by up to about half where that atom is much the lighter. Reactants and products are each at their lowest found, and apart, from runs that aren't among those timed here. Atoms count as bonded within 1.22 times the sum of their covalent radii plus 0.1 Å, and hollows of different stacking aren't told apart.", "search": "The learned potential PET-MAD began 18 scans and 40 guesses with the bonds half made, and refined the lowest, which it also tried at 24 other places. Another learned potential climbed from 32 copies of the lowest tops. DFT tried 2 of the lowest paths, and a lower one may exist. Moves between sites and conformers are taken to be faster than the step. One calculator jumped between all these structures, which is the likely cause of any warning on its trajectory's energy.", "known_errors": ["Against 15 barriers of small molecules on Ru, Rh, Ir and NiAl, derived from measurements (three are those of functionals that match molecular beams, one of them RPBE), the mean absolute error was 0.41 eV (46% of the mean size) in rev-vdW-DF2, 0.50 (55%) in r²SCAN+rVV10, 0.35 (39%) in optB88-vdW and 0.16 (18%) in RPBE. On average rev-vdW-DF2 put the 7 from the gas 0.56 eV (77%) too low, the 5 splittings on the surface 0.29 eV (31%) too low and the 3 recombinations 0.28 eV (22%) too high. In rev-vdW-DF2, 29 differences between them of over 0.2 eV (0.87 on average) were 58% off, and 86% had the right sign. So rev-vdW-DF2 missed our pass mark (0.2 eV and 25%, with differences under 50% off and 85% right in sign). RPBE met it. Trends between faces are barely tested. No measured case had a halogen, a precursor or a large ligand, or was on Mo or a silicide.", "A random 162 steps were searched again on PET-MAD alone, about three times as hard and from another seed. In rev-vdW-DF2 its top was over 0.1 eV lower (about 14% of a typical barrier) in 24, and that much higher in 11. Only 10 of the lower ones were converged saddles that lead to the products, and those were at most 0.5 eV lower.", "As a test of the program alone, VASP made r²SCAN+rVV10 single points on the same structures for 1099 steps of smaller fragments without spin. Its barriers differed from our DFT code's by a mean 0.004 eV (0.6% of their mean size), and by at most 0.03."], "outcome": "The top is a saddle that was converged on DFT's forces, with a negative curvature along its mode. DFT relaxations from its two sides gave the structures before and after it. Those could stop at 0.05 eV/Å, so either may be a shelf and no true minimum.", "top_above_the_reactants_eV": {"rev-vdW-DF2": 2.71, "r²SCAN+rVV10": 2.72, "optB88-vdW": 2.79, "RPBE": 3.0, "range": "0.29 eV, 10% of their mean size (0.08 eV without RPBE)"}, "reaction_energy_eV": {"rev-vdW-DF2": 1.16, "r²SCAN+rVV10": 0.91, "optB88-vdW": 1.26, "RPBE": 1.52, "range": "0.61 eV, 50% of their mean size (0.35 eV without RPBE)", "signs": "agree"}, "rates": {"about": "By transition-state theory, at kT/h over the highest in free energy of the top and the two sides, with no tunnelling, diffusion or count of equivalent paths. Where two fragments meet, a constant is per site, and is to be multiplied by both coverages. The adsorbate's atoms vibrate harmonically on a rigid slab, with imaginary modes and those under 50 cm⁻¹ raised to that, which understates the entropy of what is loosely bound.", "°C": [200, 300, 400], "forward": {"rev-vdW-DF2_zero_point_change_to_the_top_eV": -0.08, "rev-vdW-DF2_prefactor_over_the_top_at_300_°C_per_s": "2.1e+12", "log10_rate_constant_per_s": {"rev-vdW-DF2": [-15.8, -10.8, -7.3], "r²SCAN+rVV10": [-15.9, -10.9, -7.4], "optB88-vdW": [-16.7, -11.6, -8.0], "RPBE": [-18.9, -13.4, -9.5], "range": [3.1, 2.6, 2.2], "range_without_RPBE": [0.9, 0.8, 0.7]}}, "backward": {"rev-vdW-DF2_zero_point_change_to_the_top_eV": -0.04, "rev-vdW-DF2_prefactor_over_the_top_at_300_°C_per_s": "9.6e+12", "log10_rate_constant_per_s": {"rev-vdW-DF2": [-3.2, -0.3, 1.7], "r²SCAN+rVV10": [-6.0, -2.6, -0.3], "optB88-vdW": [-3.1, -0.2, 1.8], "RPBE": [-2.5, 0.3, 2.2], "range": [3.5, 2.9, 2.5], "range_without_RPBE": [2.9, 2.4, 2.1]}}}, "in_rev-vdW-DF2": {"apart": {"CCHCH2CHCCHCO*": "C to 3 Pt; C to 1 Pt (×4); C to 2 Pt", "CCHCH2CHCCHC*": "C to 3 Pt (×2); C to 1 Pt (×3); C to 2 Pt", "O*": "O to 3 Pt"}, "along_the_path": {"before": {"eV_against_the_top_on_the_structures_mesh": -2.7, "parting_C12–O13_Å": 1.2, "bonded": "C to 3 Pt; C to 1 Pt (×4); C to 2 Pt"}, "top": {"eV_against_the_top_on_the_structures_mesh": 0.0, "parting_C12–O13_Å": 1.99, "bonded": "C to 3 Pt (×2); C to 1 Pt (×3); C to 2 Pt; O to 2 Pt"}, "after": {"eV_against_the_top_on_the_structures_mesh": -1.2, "parting_C12–O13_Å": 3.04, "bonded": "C to 3 Pt (×2); C to 1 Pt (×3); C to 2 Pt; O to 3 Pt"}}, "at_the_top": {"bonds_to_the_slab_Å": {"C1–Pt(s)": [1.96, 2.0, 2.11], "C2–Pt(s)": [2.21], "C7–Pt(s)": [2.14], "C9–Pt(s)": [2.04, 2.19], "C10–Pt(s)": [2.21], "C12–Pt(s)": [1.93, 2.03, 2.38], "O13–Pt(s)": [2.05, 2.1]}, "own_bonds_Å": {"C1–C2": 1.41, "C2–C4": 1.51, "C4–C7": 1.53, "C7–C9": 1.48, "C9–C10": 1.45, "C10–C12": 1.44}, "bader_charge_e": -0.86, "bader_charges_e": {"C1": -0.24, "C2": -0.03, "C4": 0.06, "C7": -0.02, "C9": -0.14, "C10": -0.03, "C12": -0.08, "O13": -0.64}, "work_function_eV": {"clean": 5.95, "with_it": 5.04}, "d_band_centre_of_the_bonded_atoms_when_clean_eV": -2.18, "largest_move_of_a_slab_atom_Å": 0.24, "wavenumbers_cm-1": "373i 199 220 271 289 333 337 365 376 431 445 447 471 499 573 591 637 732 823 836 856 884 964 992 1067 1115 1146 1180 1180 1253 1268 1329 1371 1405 2853 2954 2975 3031 3044", "structure_Å": "C1 0.00 0.00 1.16; C2 -0.72 0.71 2.13; H3 -0.20 1.50 2.68; C4 -1.92 0.13 2.85; H5 -1.56 -0.30 3.81; H6 -2.60 0.95 3.12; C7 -2.72 -0.94 2.11; H8 -3.62 -1.21 2.68; C9 -1.99 -2.12 1.60; C10 -2.26 -3.50 1.97; H11 -2.94 -3.75 2.79; C12 -1.66 -4.52 1.14; O13 -1.33 -6.42 1.64; Pt(s) 1.65 0.23 0.12; Pt(s) -0.63 -1.61 0.16; Pt(s) -1.14 1.42 0.09; Pt(s) -3.36 -0.29 0.18; Pt(s) -3.13 -3.05 -0.01; Pt(s) -2.71 -5.94 0.13; Pt(s) -0.16 -4.28 -0.05; Pt(s) -0.01 -6.98 0.17"}}, "run_times": ["a search for a fragment's poses with the learned potential PET-MAD (89 atoms): 893 s on 16 vCPUs (AMD EPYC).", "a search for a step's saddles with the learned potential PET-MAD (89 atoms): 641 s on 16 vCPUs (AMD EPYC).", "rev-vdW-DF2 search for a saddle and its ends in our DFT code, with the learned potential PET-MAD choosing the steps (89 atoms): 1,225 s on 16 vCPUs (AMD EPYC).", "rev-vdW-DF2 relaxation of a slab in our DFT code (76 atoms): 85 s on 16 vCPUs (Intel Xeon).", "rev-vdW-DF2 single point on a slab in our DFT code, with a search for lower electronic states, 3 runs (76 to 89 atoms): 26 to 961 s each on 16 vCPUs (AMD EPYC, Intel Xeon).", "r²SCAN+rVV10 single point on a slab in our DFT code, with a search for lower electronic states, 2 runs (76 to 89 atoms): 201 to 556 s each on 16 vCPUs (AMD EPYC, Intel Xeon).", "optB88-vdW single point on a slab in our DFT code, with a search for lower electronic states, 2 runs (76 to 89 atoms): 94 to 106 s each on 16 vCPUs (AMD EPYC).", "RPBE single point on a slab in our DFT code, with a search for lower electronic states, 2 runs (76 to 89 atoms): 60 to 88 s each on 16 vCPUs (AMD EPYC, Intel Xeon).", "searches for saddles and their ends with a learned potential, and not DFT (89 atoms): 17 s on one shared H100.", "rev-vdW-DF2 force constants of an adsorbate by finite differences in our DFT code, 3 runs (89 atoms): 591 to 2,193 s each on 16 vCPUs (AMD EPYC, Intel Xeon)."]}